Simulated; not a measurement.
{"formula": "Sc2HfNi4Si4", "space_group": "Immm", "property": "Bader charges", "method": {"name": "r²SCAN, with Bader's analysis of the density", "program": "our DFT code", "known_error": "In our tests on over 100 crystals, our DFT code's and VASP's mean charges of an element differed by 0.01 e in the median, and by about 0.3 e at most, in perchlorates, where our DFT code's match a calculation with all the electrons."}, "notes": ["Sites are numbered by element in the order of the structure's list, and are given only where an element's atoms differ by 0.05 e or more.", "A Bader charge is not an oxidation state: in a salt it's usually smaller, and in an alloy it also counts how the atoms share the space.", "Our own script averages the atoms' charges, and gives any maximum of the density on a bond between two like atoms of a non-metal or metalloid to those atoms.", "Electrons between the atoms, as in an electride, count as an atom's unless the density has a maximum there.", "The values leave out spin–orbit coupling."], "structure": {"cell": {"a": 3.816, "b": 6.388, "c": 12.574}, "sites": [["Sc", "4i", 0, 0, 0.3739], ["Hf", "2b", 0, 0.5, 0.5], ["Ni", "8l", 0, 0.1966, 0.1771], ["Si", "4g", 0, 0.3049, 0], ["Si", "4j", 0.5, 0, 0.2181]], "relaxed_in": "r²SCAN", "starting_structure": "a calculated one from the Open Quantum Materials Database"}, "values": {"mean_charges_e": {"Sc": 1.57, "Hf": 1.61, "Ni": -0.59, "Si": -0.6}, "charges_of_unlike_sites_e": {"Si1": -1.01, "Si2": -0.19}, "mean_basin_volumes_Å3": {"Sc": 9.9, "Hf": 14.1, "Ni": 13.4, "Si": 16.4}}, "ground_state": {"method": "r²SCAN", "program": "our DFT code", "energy_above_hull_meV_per_atom": 15, "magnetic_order": "none"}, "run_times": {"this_property": ["Our DFT code, r²SCAN single point with Bader charges (11 atoms, 648 k-points): 49 s on 4 vCPUs (AMD EPYC)."]}}